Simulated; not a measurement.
{"formula": "Ti4Ni2O", "space_group": "Fd-3m", "property": "dilute substitutional solute", "of": {"solute": "Co"}, "method": {"name": "r²SCAN supercell, relaxed in a fixed cell and corrected for its strain", "program": "dft", "known_error": "In pure non-magnetic metals, plain r²SCAN missed 22 measured heats of solution by 0.13 eV on average and up to 0.5, 32 changes of volume by 0.6 Å³ and up to 3.8, with transition metals' the worst, and 18 bindings with a vacancy by 0.07 eV and up to 0.2, and all three heats at saturation were 0.3 to 0.7 eV too high; no compound was checked; no magnet was checked in this functional."}, "notes": ["One atom of Co took the place of one of Ni or Ti or O in a ferromagnetic supercell of 112 atoms that repeats every 11.3 Å, and the atoms were relaxed in the fixed cell. Each of four unlike sites was calculated.", "An element's sites are numbered in the order in which the structure lists them.", "The remaining notes are on the crystal's structure and ground state.", "r²SCAN can give a metal moments that are too large, or that the real one lacks, and can choose the wrong order."], "caution": "Some of these results are doubtful; see the notes after them.", "structure": {"origin_choice": 2, "cell": {"a": 11.285}, "sites": [["Ti", "16c", 0, 0, 0], ["Ti", "48f", 0.4416, 0.125, 0.125], ["Ni", "32e", 0.207, 0.207, 0.207], ["O", "16d", 0.5, 0.5, 0.5]], "relaxed_in": "r²SCAN", "starting_structure": "a measured one from the Crystallography Open Database"}, "values": {"replaces": "Ni", "heat_of_solution_from_its_element_eV": -0.57, "chemical_potential_of_the_replaced_atom_for_that_heat_from_its_element_eV": -0.94, "heat_of_solution_at_saturation_eV": 0.16, "change_of_volume_Å3_per_solute_atom": -2.0, "solute_moment_μB": -0.5}, "ground_state": {"method": "r²SCAN", "program": "dft", "energy_above_hull_meV_per_atom": 0, "magnetic_order": "ferromagnetic"}, "notes_on_the_results": {"notes": ["Those differ slightly, which adds to the error of any difference between the runs, and can by itself fail a check.", "Its heat of solution on Ni is −0.57 eV, counted from ferromagnetic fcc Co (space group Fm-3m, lower in r²SCAN than its usual form), so dissolving it gives off heat. That is for the growth of the host that favours the solute most, with a chemical potential, counted from the element at 0 K, of −0.94 eV for Ni, in equilibrium with solid Ti₃O from the Materials Project and solid Ti₆O from the Materials Project. The heat would be 0.55 eV on Ti1, 1.17 eV on Ti2 and 1.65 eV on O, in the growth that favours each. So those differences needn't be site preferences. The Co prefers the site of Ni to that of Ti1 by 1.59 eV where the host is grown poorest in Ni, the site of Ni to that of Ti1 by 0.63 eV where it is poorest in Ti, and the site of Ni to that of Ti1 by 1.52 eV where it is poorest in O. At saturation the heat on Ni is 0.16 eV, with chemical potentials, counted from the elements at 0 K, of −0.47 eV for Co and −0.68 eV for Ni, in equilibrium with solid Ti₂O (structure by analogy) and solid TiCo from the Materials Project. That heat depends on how stable solid Ti₂O really is, for which only a predicted structure was used. The higher the heat at saturation, the less dissolves. r²SCAN puts the magnetic metal Co too low in energy beside many of its compounds, so a heat that is counted from it may be some tenths of an eV too high, above all where the solute loses its moment.", "With the Co on Ni, relaxing moves the nearest atoms: 6 Ti by 0.02 Å inwards on average; 3 Ni by 0.02 Å outwards. The Co ends 0.24 Å off the site, and as nearest neighbours has 9 Ti at 2.48 to 2.93 Å and 3 Ni at 2.83 Å. By the cell's stress and the host's bulk modulus, each atom of Co would shrink the crystal by 2.0 Å³, or 15% of a mean atom's volume. The Co has a moment of 0.50 μB, against the host's. It changes the crystal's net moment by −4.13 μB.", "On Ti1 the Co would change the volume by −8.5 Å³, has a moment of 1.71 μB against the host's, and has 6 Ni at 2.40 Å and 6 Ti at 2.84 Å. On Ti2 it would change the volume by −4.1 Å³, has a moment of 1.96 μB against the host's, and has 2 O at 2.26 Å and 2 Ni at 2.70 Å. On O it would change the volume by +10.9 Å³, has a moment of 0.40 μB against the host's, and has 6 Ti at 2.26 Å.", "No site between the atoms was calculated. Each cell was relaxed again after the Co had been pushed 0.3 Å off its place, so that no symmetry could hold it. That lowered the cell's energy by 0.02 eV for the lone Co on Ni, and the results above are for that form. That relaxation didn't finish for the lone Co on O. A lower form may still have been missed. Zero-point motion and the entropy of vibrations are left out."]}, "run_times": {"this_property": ["Choice of a supercell, 2 runs: 1 to 2 s each on 16 vCPUs (Intel Xeon).", "r²SCAN single point (28 atoms, 500 k-points, spin-polarised): 31 s on 16 vCPUs (AMD EPYC).", "r²SCAN single point, 15 runs (spin-polarised): from 29 s (28 atoms, 500 k-points) to 16 min (112 atoms, 3×3×3 k-mesh) on 16 vCPUs, summing to 85 min.", "r²SCAN single point, 2 runs (112 atoms, 5×5×5 k-mesh, spin-polarised): 9.8 to 41 min each on 32 vCPUs.", "r²SCAN relaxation in a fixed cell, 9 runs (112 atoms, 3×3×3 k-mesh, spin-polarised): from 2.1 min (4 steps) to 9.6 min (6 steps) on 16 vCPUs (AMD EPYC), summing to 45 min.", "r²SCAN relaxation in a fixed cell, 6 runs (112 atoms, 3×3×3 k-mesh, spin-polarised): from 3.6 h (2 steps) to 8.5 h (4 steps) on 16 vCPUs (AMD EPYC), summing to 40 h.", "r²SCAN relaxation in a fixed cell, unfinished (112 atoms, 3×3×3 k-mesh, spin-polarised): 20 h on 16 vCPUs (Intel Xeon).", "Together these used 1023 vCPU-hours.", "Its runs, timed or not, include those on the perfect crystal, but not any shared ones behind its elements' energies and its competing phases."]}}